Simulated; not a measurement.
{"formula": "VPt3", "space_group": "I4/mmm", "property": "relaxed structure and ground state", "method": {"name": "r²SCAN", "program": "dft", "spin_orbit_shift_from": {"band gap": "r²SCAN+SOC", "formation energy": "r²SCAN+SOC"}, "in_general": "The crystal is relaxed with density functional theory in a plane-wave PAW code, using r²SCAN, a meta-GGA functional, with spin. DFT starts from a learned potential's guess (PET-MAD or PET-OMat) where that lies near the starting structure, and from the starting structure too where the guess goes far. A few collinear magnetic orders are tried wherever a moment survives, and the relaxation keeps the starting symmetry unless such an order lowers it. All this is at 0 K, for perfectly ordered crystals, without zero-point energy, spin–orbit coupling, a Hubbard U or long-range dispersion forces.", "caveats": ["In our tests r²SCAN made most magnetic metals' net moments too large, a few by over half. A weak moment can be several times too large, and even a large one may not be real."]}, "notes": ["In our tests r²SCAN made most magnetic metals' net moments too large, a few by over half. A weak moment can be several times too large, and even a large one may not be real."], "values": {"volume_Å3_per_atom": 14.74, "density_g_per_cm3": 17.92, "formation_energy_eV_per_atom": -0.519, "cohesive_energy_eV_per_atom": 5.95, "band_gap_eV": 0.0, "formation_energy_with_spin_orbit_eV_per_atom": -0.504, "band_gap_with_spin_orbit_eV": 0.0, "magnetic_order": "antiferromagnetic", "net_spin_moment_μB_per_formula_unit": 0.0, "largest_atomic_spin_moment_μB": 1.37}, "structure": {"cell": {"a": 3.861, "c": 7.91}, "sites": [["V", "2a", 0, 0, 0], ["Pt", "2b", 0, 0, 0.5], ["Pt", "4d", 0, 0.5, 0.25]], "relaxed_in": "r²SCAN", "starting_structure": "a measured one from the Crystallography Open Database", "before_relaxation": {"space_group": "I4/mmm", "cell": {"a": 3.861, "c": 7.824}, "sites": [["V", "2a", 0, 0, 0], ["Pt", "2b", 0, 0, 0.5], ["Pt", "4d", 0, 0.5, 0.25]]}}, "measured": ["Measured at an unlisted temperature: a = 3.861 Å and c = 7.824 Å (Dwight et al., Acta Crystallographica 14, 75, 1961; COD 2311011). The relaxed volume is 1.1% larger."], "notes_on_the_results": {"notes": ["Relaxed VPt₃: space group I4/mmm, 4 atoms in the primitive cell, 14.74 Å³ per atom, 17.92 g/cm³", "Neighbours: V has 12 Pt (4 at 2.73 and 8 at 2.76 Å) [cuboctahedron]. Pt1 has 4 V at 2.73 Å and 8 Pt at 2.76 Å [cuboctahedron]. Pt2 has 8 Pt (4 at 2.73 and 4 at 2.76 Å) and 4 V at 2.76 Å [cuboctahedron]. The shortest V–V distance is 3.86 Å.", "Formation energy: −0.519 eV per atom, from bcc V (space group Im-3m) and fcc Pt (space group Fm-3m).", "Cohesive energy: 5.95 eV per atom, from free atoms. The elements' own are V 4.67, Pt 5.68. The calculated values leave out spin–orbit coupling.", "Magnetism: antiferromagnetic, with no net moment. Spins are opposed in all of the V–V pairs at 3.86 Å and in half at 4.81 Å. The spins form alternating (110) layers, 2.7 Å apart. The moments within atomic spheres, whose radii are about 0.4 of each atom's shortest bond and so grow with it, are V ±1.37, Pt1 ±0.10 μB.", "This is the lowest state found from five collinear starts. On the structure relaxed from parallel spins, rougher runs with fewer k-points give the states these energies in meV per V, by the share of V–V pairs that are opposed: this order (all at 3.86 Å and half at 4.80 Å), −19.7; none at 3.86 Å and all at 4.80 Å, −4.5; parallel, 0; half at 3.86 Å and half at 4.80 Å, +65. With each relaxed and with the full k-points, this state lies 21 meV per V below parallel spins. The list leaves out the state without moments, which lies at +103.", "Band gap (r²SCAN): none, so it is a metal. The density of states at the Fermi level, averaged over about 0.1 eV, is 0.72 per eV per atom.", "In r²SCAN it is a metal with spin–orbit coupling and without it. The coupling raises the density of states at the Fermi level by 0.03 per eV per atom, to 0.75.", "Spin moments in μB with the coupling (and without it, on the same k-mesh), started from the ground state's own along c: V 1.36 (1.37). Orbital moments aren't counted.", "In r²SCAN the coupling raises the formation energy by 0.015 eV per atom, to −0.504."]}, "run_times": {"this_calculation": ["The learned potential PET-OMat, first guess at the structure, which DFT may not use (4 atoms): 9 s on 4 vCPUs (Intel Xeon).", "r²SCAN single point, 6 runs: from 3 s (4 atoms, 147 k-points, spin-polarised) to 13 s (8 atoms, 300 k-points, spin-polarised, light settings) on 4 vCPUs, summing to 43 s.", "r²SCAN single point (8 atoms, 1,728 k-points, spin-polarised): 20 s on 16 vCPUs (AMD EPYC).", "r²SCAN relaxation (4 atoms, 600 k-points, spin-polarised, 4 steps): 6 s on 4 vCPUs (AMD EPYC).", "r²SCAN relaxation, 2 runs (spin-polarised, 4 steps): 9 s (4 atoms, 3,456 k-points) and 23 s (8 atoms, 1,728 k-points) on 16 vCPUs (AMD EPYC).", "r²SCAN relaxation, 2 runs (8 atoms, spin-polarised): 90 s (375 k-points, 5 steps) and 2.2 min (810 k-points, 4 steps) on 16 vCPUs.", "r²SCAN single point (8 atoms, 810 k-points, spin-polarised): 89 s on 16 vCPUs (Intel Xeon).", "r²SCAN single point with band energies (8 atoms, 1,728 k-points, bands at 296 k-points, spin-polarised): 18 s on 16 vCPUs (AMD EPYC).", "r²SCAN single point with density of states (8 atoms, 180 k-points, 1,440-point k-mesh for the density of states, spin-polarised): 9 s on 16 vCPUs (AMD EPYC).", "r²SCAN+SOC single point with density of states (8 atoms, 180 k-points, 1,440-point k-mesh for the density of states): 1.8 min on 16 vCPUs (AMD EPYC).", "Together these used 2.3 vCPU-hours."]}}